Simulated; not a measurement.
{"formula": "K4Zn2SnSi", "space_group": "Amm2", "property": "band gap", "method": {"name": "HSE06, without phonons or spin–orbit coupling, but for the values that name the coupling", "program": "dft", "known_error": "In our tests on 27 semiconductors to which it gave under 1 eV, HSE06 missed the measured gap by 0.2 eV on average."}, "notes": ["HSE06's band edges were sought on its k-mesh, at points where the ground state's bands lie at or near their edges, and where its own levels pointed to a narrower gap. So a place that symmetry doesn't fix is usually taken from those bands, and is only rough.", "The change that spin–orbit coupling makes to the gap is from HSE06 made self-consistent with it.", "Coordinates of k are in the reciprocal axes of the conventional cell."], "structure": {"cell": {"a": 6.256, "b": 10.652, "c": 7.938}, "sites": [["K", "4d", 0, 0.1637, 0], ["K", "4e", 0.5, 0.1729, 0.2937], ["Zn", "4c", 0.2704, 0, 0.6671], ["Sn", "2a", 0, 0, 0.4205], ["Si", "2b", 0.5, 0, 0.9002]], "relaxed_in": "r²SCAN", "starting_structure": "a calculated one from the Open Quantum Materials Database"}, "values": {"band_gap_eV": 0.69, "gap_type": "indirect", "valence_top_at": "zone-boundary point k = (0, 1, 0)", "conduction_bottom_at": "near k = (0, 0, 0.08)", "least_direct_gap_eV": 1.0, "least_direct_gap_at": "Γ", "band_gap_with_spin_orbit_eV": 0.69, "least_direct_gap_with_spin_orbit_eV": 0.99}, "ground_state": {"method": "r²SCAN", "program": "dft", "energy_above_hull_meV_per_atom": 0, "band_gap_eV": 0.5, "band_gap_with_spin_orbit_eV": 0.5, "magnetic_order": "none"}, "run_times": {"this_property": ["HSE06 single point with band energies, 2 runs (8 atoms): 18 s (3×3×3 k-mesh, bands at 2 k-points) and 25 s (64 k-points, bands at 4 k-points) on 16 vCPUs (Intel Xeon).", "HSE06+SOC single point with band energies (8 atoms, 3×3×3 k-mesh, bands at 2 k-points): 75 s on 16 vCPUs (Intel Xeon).", "Together these used 31 vCPU-minutes."]}}